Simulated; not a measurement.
{"formula": "NiNb2O6", "space_group": "P-1", "property": "relaxed structure and formation energy", "method": {"name": "r²SCAN+U (U = 2.4 eV on Ni)", "program": "dft", "known_error": "On oxides and halides with a U in our tests, it missed measured formation enthalpies by 0.03 eV per atom and volumes by 1% on average. Its competing phases and elements may have used any of our builds. Put on one zero, their energies agreed within 0.13 meV per atom in nine of ten, but about one magnetic run in fifty ended in another state."}, "notes": ["A learned potential took the relaxation's first steps, and DFT finished it. No distortion of lower symmetry was looked for, except any that an order of spins or orbitals brings, so the crystal may be unstable against one.", "The hull is built from a list of measured and predicted phases of these elements, in the same method. Most of those were relaxed by a learned potential and then loosely by DFT, which in a few left the potential's cell as it was.", "The energies of the metals with a U, and of O₂, F₂ and Cl₂, each have a shift that is fitted to measured formation enthalpies.", "A label such as Ni1 counts that element's sites, in the structure's order.", "The formation energy is relative to Ni's fitted energy, bcc Nb and O₂'s fitted energy.", "In our tests on oxides of divalent Mn or Ni, the gap in r²SCAN with a U was mostly too narrow, by up to 1.8 eV.", "r²SCAN+U can choose the wrong magnetic order, or give one to a crystal that really has none."], "caution": "Some of these results are doubtful; see the notes after them.", "structure": {"cell": {"a": 5.011, "b": 7.447, "c": 9.219, "alpha": 102.29, "beta": 90.07, "gamma": 94.51}, "sites": [["Ni", "1a", 0, 0, 0], ["Ni", "2i", 0.0031, 0.9918, 0.3335], ["Nb", "2i", 0.1037, 0.5779, 0.7624], ["Nb", "2i", 0.4564, 0.7209, 0.1078], ["Nb", "2i", 0.4573, 0.7195, 0.4691], ["O", "2i", 0.1029, 0.8245, 0.8014], ["O", "2i", 0.1668, 0.8577, 0.4836], ["O", "2i", 0.1666, 0.8581, 0.1427], ["O", "2i", 0.2387, 0.5374, 0.2567], ["O", "2i", 0.2863, 0.5221, 0.5793], ["O", "2i", 0.288, 0.5251, 0.9273], ["O", "2i", 0.3304, 0.1595, 0.9964], ["O", "2i", 0.3337, 0.1636, 0.3823], ["O", "2i", 0.3404, 0.2121, 0.7]], "relaxed_in": "r²SCAN+U (U = 2.4 eV on Ni)", "before_relaxation": {"source": "a guess, made by putting other elements into another crystal's structure, and relaxing or resizing it with learned potentials", "space_group": "P-1", "cell": {"a": 5.03, "b": 7.475, "c": 9.232, "alpha": 102.26, "beta": 90.03, "gamma": 94.45}, "sites": [["Ni", "1a", 0, 0, 0], ["Ni", "2i", 0.0032, 0.9919, 0.3339], ["Nb", "2i", 0.1002, 0.5766, 0.7625], ["Nb", "2i", 0.4581, 0.7229, 0.108], ["Nb", "2i", 0.4611, 0.7213, 0.4702], ["O", "2i", 0.1012, 0.8257, 0.8019], ["O", "2i", 0.1656, 0.8594, 0.4837], ["O", "2i", 0.1664, 0.863, 0.1437], ["O", "2i", 0.2437, 0.5427, 0.2566], ["O", "2i", 0.2864, 0.5217, 0.578], ["O", "2i", 0.2865, 0.5252, 0.9288], ["O", "2i", 0.3245, 0.1574, 0.9977], ["O", "2i", 0.3273, 0.1599, 0.3793], ["O", "2i", 0.3319, 0.2104, 0.6994]]}}, "values": {"formation_energy_eV_per_atom": -2.571, "energy_above_hull_meV_per_atom": 79, "band_gap_eV": 3.16, "gap_is_direct": false, "least_direct_gap_eV": 3.32, "density_g_per_cm3": 5.06, "volume_Å3_per_atom": 12.41, "magnetic_order": "ferromagnetic", "kind_of_order_is_decided_in_this_method": false, "net_moment_μB_per_formula_unit": 2.0, "dimensions_of_bonding": 3, "is_polar": false, "nearest_neighbours_Å": {"Nb–O": 1.75, "Ni–O": 1.96}, "neighbours": {"Ni1": "6 O (2 at 1.96, 2 at 2.07 and 2 at 2.10 Å) [NiO₆ octahedron, angles 83 to 97°]", "Ni2": "6 O at 2.00 to 2.18 Å [NiO₆ octahedron, angles 83 to 102°]", "Nb1": "4 O (1 at 1.79, 1 at 1.85 and 2 at 1.90 Å) [NbO₄ tetrahedron, angles 104 to 115°]", "Nb2 and Nb3": "6 O at 1.75 to 2.35 Å [NbO₆ octahedron, uneven bonds, angles 73 to 104°]", "O1, O2 and O3": "1 Nb at 1.79 to 1.84 Å and 2 Ni at 2.04 to 2.13 Å", "O4": "3 Nb (1 at 1.85 and 2 at 2.35 Å)", "O5 and O6": "3 Nb at 1.90 to 2.28 Å", "O7 and O8": "1 Nb at 1.75 Å and 1 Ni at 1.96 to 2.00 Å (Nb–O–Ni 143 to 147°)", "O9": "2 Nb at 1.99 Å and 1 Ni at 2.18 Å"}, "shortest_distances_of_other_pairs_Å": {"Ni–Ni": 3.05, "Nb–Nb": 3.33, "Ni–Nb": 3.49}, "lowest_mixture_of_other_formulas": [{"formula": "Nb2O5", "space_group": "C2/c", "share_of_atoms": 0.583, "formation_energy_eV_per_atom": -2.995, "structure_is_from": "the Materials Project"}, {"formula": "Ni4Nb2O9", "space_group": "Pbcn", "share_of_atoms": 0.417, "formation_energy_eV_per_atom": -2.071, "structure_is_from": "the Materials Project"}], "energy_above_that_mixture_meV_per_atom": 39}, "measured": ["Measured on NiNb2O6 (columbite-type orthorhombic, Pbcn): band gap 2.2 eV.", "Measured on Nb2NiO6 (Pbcn): volume 11.16 Å³/atom (diffraction).", "Measured on Nb2NiO6 (Pbcn): volume 11.09 Å³/atom (diffraction)."], "notes_on_the_results": {"notes": ["Another state ties with parallel spins, which are shown by convention.", "The lowest orders that were compared lie within 1 meV per magnetic atom of each other, so in this method the crystal would order only below about 10 K, if at all, unless other pairs of spins couple more strongly.", "Through its 6 O, Ni1 shares edges with 2 Ni, and corners with 6 Nb. Through its 6 O, Ni2 shares edges with 2 Ni, and corners with 7 Nb. Through its 4 O, Nb1 shares corners with 2 Ni and 6 Nb (Nb–O–Nb 120 to 129°). Through their 6 O, Nb2 and Nb3 each share edges with 2 Nb, and corners with 4 Ni and 3 Nb (Nb–O–Nb 120 to 129°).", "The crystal lies 79 meV per atom above another structure of this formula, a measured one (COD 2002316) in space group Pbcn. That structure has a formation energy of −2.650 eV per atom and 11.2 Å³ per atom, and is listed with 36 atoms in its primitive cell. On its own mesh of k-points, that structure's gap is 3.2 eV in r²SCAN+U (a full calculation may find another magnetic order, and a gap that differs by about 1 eV).", "The relaxed crystal is itself among the listed phases, one built by analogy with a form of NiV₂O₆.", "The magnetic order is undecided, since the lowest states are too close to rank with confidence.", "The gap depends on the order: in r²SCAN+U and on the same k-points, another state, with opposed spins and no net moment, has a gap that is 0.07 eV wider.", "Occupations of the d shells' natural orbitals, out of 1 for each spin, with U = 2.4 eV on Ni: Ni1, majority 1.00 × 2, 0.99 × 2, 0.98 and minority 0.99 × 3, 0.15, 0.12; Ni2, majority 1.00 × 3, 0.99 × 2 and minority 1.00, 0.99 × 2, 0.14, 0.12.", "The band gap runs from the top of the valence bands at Γ in the majority spin to the bottom of the conduction bands at a point near k = (0.34, −0.16, 0.04) in the other. The least direct gap within one spin lies at the zone-boundary point k = (0.5, 0, 0). Here k is in the reciprocal axes of the conventional cell."]}, "run_times": {"relaxation_and_ground_state": ["The learned potential PET-OMat, first guess at the structure, which DFT may not use (27 atoms): 15 s on 4 vCPUs (AMD EPYC).", "r²SCAN+U single point, 27 runs (spin-polarised): from 8 s (27 atoms, 24 k-points, light settings) to 70 s (27 atoms, 120 k-points) on 16 vCPUs (AMD EPYC), summing to 8.7 min.", "r²SCAN+U single point (27 atoms, 24 k-points, light settings): 15 s on 4 vCPUs (AMD EPYC).", "r²SCAN+U relaxation (27 atoms, 30 k-points, spin-polarised, 6 steps): 23 s on 16 vCPUs (AMD EPYC).", "r²SCAN+U single point with band energies, 3 runs (27 atoms, 120 k-points, spin-polarised): from 37 s (bands at 15 k-points) to 62 s (bands at 114 k-points) on 16 vCPUs (AMD EPYC), summing to 2.4 min.", "Together these used 3.1 vCPU-hours."]}}